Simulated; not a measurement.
{"formula": "Ag3VSe2S2", "space_group": "Cmm2", "property": "band gap under pressure", "method": {"name": "r²SCAN+rVV10, from cells of slightly less and more volume with the shape and atoms relaxed, at 0 K", "program": "dft", "known_error": "In our tests of r²SCAN on nine mostly stiff crystals without moments, the gap's dE/d ln V was on average 1.0 eV from the measured one and its dE/dP 7 meV per GPa, though a soft crystal's error per GPa can be many times that."}, "notes": ["The remaining notes are on the crystal's structure and ground state.", "r²SCAN+rVV10 puts Cu's and Ag's filled d levels too high, so such a compound's gap is typically 0.6 to 1.1 eV too narrow, and can close."], "caution": "Some of these results are doubtful; see the notes after them.", "values": {"gap_slope_with_pressure_meV_per_GPa": 25.9, "gap_slope_with_log_volume_eV": -0.66, "least_direct_gap_slope_with_log_volume_eV": -1.42, "hydrostatic_bulk_modulus_GPa": 25.3}, "structure": {"cell": {"a": 8.184, "b": 8.775, "c": 5.996}, "sites": [["Ag", "2a", 0, 0, 0], ["Ag", "4c", 0.25, 0.25, 0.5033], ["V", "2a", 0, 0, 0.4994], ["Se", "4d", 0.2411, 0, 0.7286], ["S", "4e", 0, 0.2061, 0.2837]], "relaxed_in": "r²SCAN+rVV10", "starting_structure": "a calculated one from the Open Quantum Materials Database"}, "ground_state": {"method": "r²SCAN+rVV10", "program": "dft", "energy_above_hull_meV_per_atom": 102, "band_gap_eV": 0.79, "magnetic_order": "none"}, "notes_on_the_results": {"notes": ["With 2% less and more volume (steps of 0.02 in ln V), and the shape and atoms relaxed, the pressure changes by +0.53 and −0.49 GPa, which is a bulk modulus of 25.3 GPa. Each 1% of volume changes a by 0.47%, b by 0.19% and c by 0.34%.", "The r²SCAN+rVV10 gap changes by +11 meV when squeezed and by −16 meV when stretched, so dE/d ln V is −0.66 eV and dE/dP is 25.9 meV per GPa.", "The least direct gap changes by +29 meV when squeezed and by −28 meV when stretched, so its dE/d ln V is −1.42 eV and its dE/dP is 56.3 meV per GPa.", "A slope of under 1 eV in the volume is within the method's error, so even its sign is unsure."]}, "run_times": {"this_property": ["r²SCAN+rVV10 relaxation in a fixed cell, 8 runs (8 atoms, 200 k-points): from 14 s (2 steps) to 30 s (5 steps) on 16 vCPUs (AMD EPYC), summing to 3.0 min.", "r²SCAN+rVV10 single point with band energies, 3 runs (8 atoms, bands at 36 k-points): from 23 s to 28 s (both of those: 108 k-points) on 4 vCPUs (AMD EPYC), summing to 75 s.", "Together these used 52 vCPU-minutes."]}}